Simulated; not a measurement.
{"formula": "BaAuBi", "space_group": "P-6m2", "property": "band gap", "method": {"name": "HSE06, without phonons or spin–orbit coupling, but for the values that name the coupling", "program": "dft", "known_error": "In our tests HSE06 closed several narrow gaps, of up to 0.3 eV, and an optical one of 0.75 eV. A zero can also be false where the real crystal has a lower symmetry."}, "values": {"band_gap_eV": 0.0, "band_gap_with_spin_orbit_eV": 0.0}, "structure": {"cell": {"a": 4.87, "c": 4.758}, "sites": [["Ba", "1a", 0, 0, 0], ["Au", "1d", "1/3", "2/3", 0.5], ["Bi", "1f", "2/3", "1/3", 0.5]], "relaxed_in": "r²SCAN+rVV10", "starting_structure": "a calculated one from the Alexandria database"}, "ground_state": {"method": "r²SCAN+rVV10", "program": "dft", "energy_above_hull_meV_per_atom": 27, "band_gap_eV": 0.0, "band_gap_with_spin_orbit_eV": 0.0, "magnetic_order": "none"}, "notes_on_the_results": {"notes": ["When HSE06 is made self-consistent with spin–orbit coupling, there is still no gap.", "The remaining notes are on the crystal's structure and ground state.", "The crystal lies 27 meV per atom above another structure of this formula, in space group P6_3/mmc.", "Spin–orbit coupling takes the ground state's density of states at the Fermi level from 0.09 to 0.02 per eV per atom."]}, "run_times": {"this_property": ["HSE06 single point with band energies (3 atoms, 6×6×6 k-mesh, bands at 3 k-points): 21 s on 16 vCPUs (AMD EPYC).", "r²SCAN+SOC single point with band energies (3 atoms, 7×7×7 k-mesh, with a search for the band edges over many further k-points): 15 s on 4 vCPUs (AMD EPYC).", "HSE06+SOC single point with band energies (3 atoms, 6×6×6 k-mesh, bands at 2 k-points): 3.0 min on 16 vCPUs (AMD EPYC).", "r²SCAN single point, 2 runs (3 atoms): 5 s (5×5×5 k-mesh) and 19 s (14×14×14 k-mesh) on 4 vCPUs (AMD EPYC).", "r²SCAN single point with band energies (3 atoms, 8×8×8 k-mesh, bands at 200 k-points): 13 s on 4 vCPUs (AMD EPYC).", "Together these used 58 vCPU-minutes."]}}